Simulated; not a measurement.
{"formula": "SrCrIn5", "space_group": "P4/mmm", "property": "magnetocrystalline anisotropy and orbital moments", "method": {"name": "r²SCAN with spin–orbit coupling, in the projected form, by second variation, summed by tetrahedra", "program": "dft", "known_error": "On 20 ferromagnetic metals in our tests, given their measured structures and orders, it had the measured easy direction for 16 and the anisotropy constant within a factor of two for 10, but another order can reverse its sign. r²SCAN has no unique form for spins that can tilt. On 60 random magnets with small cells, in the DFT code but with smearing, older PAW data and coarser k-meshes, the spin–orbit part in its multicollinear form, which we trust less, differed from the projected form's by a median of 21%, and had the other sign for 6. In the projected form, second variation came within 10% of self-consistent runs for 56 of the 58 of those that had both."}, "notes": ["The anisotropy field is 2K/M, the magnetic hardness is √(K/μ₀M²), and the bound on the energy product is for a coercivity as large as that field.", "The anisotropy is for 0 K, and includes the dipolar energy. We haven't tested the orbital moments against measurements.", "An element's sites are numbered as they come in the structure.", "The remaining notes are on the crystal's structure and ground state.", "r²SCAN puts the magnetic metals Cr, Fe and Co too low in energy beside many of their compounds, so one that has been made can seem unstable, most of all where that element is among its competing phases.", "r²SCAN can give a metal moments that are too large, or that the real one lacks, and can choose the wrong order."], "values": {"anisotropy_constant_MJ_per_m3": 0.39, "anisotropy_energy_meV_per_magnetic_atom": 0.44, "easy_axis": "c", "direction_is_clear_of_the_k_point_error": true, "anisotropy_field_T": 4.2, "magnetic_hardness_parameter": 2.98, "bound_on_the_energy_product_kJ_per_m3": 11, "spin_magnetisation_T": 0.24, "orbital_moments_μB": {"spins along c": {"Cr": -0.04, "In2": -0.006}, "spins along a": {"Cr": -0.033, "In2": -0.004}}}, "structure": {"cell": {"a": 4.842, "c": 7.731}, "sites": [["Sr", "1a", 0, 0, 0], ["Cr", "1b", 0, 0, 0.5], ["In", "1c", 0.5, 0.5, 0], ["In", "4i", 0, 0.5, 0.3028]], "relaxed_in": "r²SCAN", "starting_structure": "a guess, made by putting other elements into a known structure and scaling its cell"}, "ground_state": {"method": "r²SCAN", "program": "dft", "energy_above_hull_meV_per_atom": 81, "magnetic_order": "ferromagnetic"}, "notes_on_the_results": {"notes": ["Spin–orbit coupling is added to the collinear state by second variation. In r²SCAN the spin moments within atomic spheres are Sr −0.03, Cr 3.66 μB.", "The easy axis is c. Spins at right angles to it, along a, cost 0.44 meV per magnetic atom more, so K = 0.391 MJ/m³, to within about 0.058 from the k-points and how they are summed.", "In meV per magnetic atom, the energy along a less that along c is made of +0.46 from spin–orbit coupling in second variation with smearing, +0.01 from removing the smearing and −0.02 from the dipolar fields between the atoms (without a sample's shape). Half the change in each element's spin–orbit energy is Sr +0.04, Cr +0.11, In +0.29. That splits what two elements cause together equally between them, and would add up to the first part if second order were exact.", "Orbital moments are means over a site's atoms, projected on orthogonalised (Löwdin) atomic orbitals, in second variation, and positive where parallel to the atom's spin.", "The dipolar part is summed over the spin density of the run without spin–orbit coupling. It leaves out each atom's field on itself, taking an atom to be all the points that lie nearest to it.", "In its projected form, r²SCAN sees the spin density only along the direction that is being tested, so a tilt of the spins away from that direction has no exchange field.", "The finest k-mesh has 1,728 points. The directions' energies are summed on it by tetrahedra, which have no smearing but converge more slowly with the k-mesh. The density, the spin and orbital moments and the elements' shares have a Gaussian smearing of 0.1 eV. The PAW data and the cutoff, of 528 eV, are the defaults of the DFT code."]}, "run_times": {"this_property": ["r²SCAN single point (7 atoms, 216 k-points, spin-polarised): 20 s on 4 vCPUs (Intel Xeon).", "NumPy and SciPy, dipolar sum over the spin density: 7 s on 4 vCPUs (Intel Xeon).", "r²SCAN single point with force-theorem magnetic anisotropy, continued from the converged state (7 atoms, 216 k-points, 1,728-point k-mesh for the non-self-consistent bands, spin-polarised): 2.9 min on 4 vCPUs (Intel Xeon).", "Together these used 13 vCPU-minutes."]}}